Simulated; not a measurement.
{"material": "amorphous Si₇₈B₁₄Ca₈ oxynitride with 78% N", "nominal_atomic_percent": {"B": 6.01, "Ca": 3.43, "N": 44.54, "O": 12.56, "Si": 33.46}, "how_its_cells_were_made": "The learned potential PET-MAD-S 1.6 cooled 6 melts of about 99 atoms (starting temperature 3900 to 4300 K) at 110 to 120 K/ps, with its pressure corrected to DFT's, to 45% of their starting temperature, and then to 300 K in a few ps. VASP, in r²SCAN+rVV10 without spin, then relaxed each glass's atoms and volume at 0 K. Springs kept the hot anions from pairing. So fast a quench leaves more disorder than a real glass has, and the composition may really crystallise or unmix.", "caution": "Some of these results are doubtful; see the notes after them.", "cells": 6, "density": {"method": "The volume that VASP's r²SCAN+rVV10 gave after the learned potential's quench.", "known_error": "It was 4% from the measured density (root mean square) in 45 oxide glasses and dense films.", "g_per_cm3": 2.86}, "thermal_conductivity": {"method": "Calculated by the harmonic theory of Allen and Feldman, in r²SCAN+rVV10 without spin, by our plane-wave PAW DFT code. That relaxed each cell's atoms again at its volume, to 0.003 eV/Å, and found its force constants by perturbation theory, at 500 eV and Γ. They were interpolated to 4×4×4 wavevectors, with the long-ranged forces of the Born charges. A mode's diffusivity sums its couplings to the others by the heat flux, and we gave that sum's delta function a Gaussian's standard deviation of 1.8 to 1.9 meV, which is four spacings of the lower half of the modes. The modes have Bose–Einstein statistics, and the structure is frozen at every temperature. Anharmonicity, the long free paths of sound waves, any electrons' heat and a film's interfaces are left out.", "known_error": "It usually reads low, and it failed its check on films. For about 55 bulk oxide glasses at room temperature, it gave a median 0.8 of the measured value, and 0.65 to 1.1 for eight in ten. About a quarter of those were measured as diffusivities, which we multiplied by our own heat capacities. For 19 oxide and nitride films the median was 0.8 too, but that range was 0.5 to 1.6, and it predicted the changes between one laboratory's films no better than assuming none. In–Zn and In–Ga–Zn oxides read 0.45 to 0.75, and no oxide of Hf or Zr could be checked. Other temperatures are nearly unchecked, and the cold values can be much lower still, as Si₃N₄'s was at 100 K.", "numerical_tests": "In tests on three to fourteen oxide cells each, other k-points, a higher cutoff or HSE06 moved the value at 300 K by under 2%. Twice the atoms moved Al₂O₃'s by 2%, and SiO₂'s by −1 ± 8%. VASP's force constants, with our own sum, agreed within 3% in two cells.", "cautions": ["Some of these results are doubtful; see the notes after them."], "at_300_k_w_per_m_k": 1.15, "its_standard_error_over_the_cells": 0.03, "by_cell_at_300_k_w_per_m_k": {"1": 1.05, "2": 1.11, "3": 1.23, "4": 1.25, "5": 1.16, "6": 1.1}, "thermal_diffusivity_at_300_k_mm2_per_s": 0.569, "by_temperature_w_per_m_k": {"100 K": 0.436, "150 K": 0.69, "200 K": 0.887, "250 K": 1.04, "300 K": 1.15, "400 K": 1.3, "500 K": 1.4, "600 K": 1.46}, "notes_on_the_results": {"cautions": ["In cells 2, 3, 4 and 5, halving or doubling the Gaussian changes the value at 100 K by 11 to 15%."]}}, "minimum_thermal_conductivity": {"method": "Cahill and Pohl's formula, for comparison, with the speeds of sound from Voigt's averages of VASP's r²SCAN+rVV10 elastic constants. For those a learned potential proposed how the ions follow a strain.", "known_error": "For about 75 oxides and nitrides, the value at 300 K was a median 1.0 times the measured one, and 0.7 to 1.6 for eight in ten. Such cells' Young's moduli average about a fifth under the measured ones, so the speeds are probably a tenth low.", "longitudinal_and_transverse_speeds_km_per_s": [8.98, 5.13], "at_300_k_w_per_m_k": 1.5, "at_high_temperature_w_per_m_k": 2.1}, "thermodynamics": {"method": "Our harmonic sums over the same r²SCAN+rVV10 modes of our DFT code, at constant volume.", "known_error": "They weren't checked against measurements. They leave out anharmonicity, expansion, the glass transition and the configurational entropy.", "heat_capacity_j_per_g_k": {"100 K": 0.187, "150 K": 0.338, "200 K": 0.477, "250 K": 0.6, "300 K": 0.705, "400 K": 0.865, "500 K": 0.972, "600 K": 1.05}, "vibrational_entropy_at_300_k_j_per_k_and_mole_of_atoms": 10.9, "zero_point_energy_mev_per_atom": 111.0}, "vibrations": {"method": "Our sums over the same harmonic r²SCAN+rVV10 modes and Allen–Feldman diffusivities of our DFT code, with the cells pooled. A participation ratio is 1 where all atoms share a mode's energy equally.", "known_error": "They weren't checked against measurements. In four cells of various glasses, VASP's wavenumbers agreed within about 5 cm⁻¹ (root mean square). So small a cell describes the lowest band poorly, and overstates a localised mode's participation ratio.", "columns": ["per cent of the modes", "their mean diffusivity in mm²/s", "per cent of the conductivity at 300 K", "their mean participation ratio at Γ", "per cent of the infrared intensity at Γ, by the Born charges of every cell"], "by_wavenumber_per_cm": {"0 to 100": [1.6, 1.609, 8.1, 0.07, 0.2], "100 to 200": [8.8, 0.807, 21.4, 0.34, 0.9], "200 to 300": [11.1, 0.711, 22.1, 0.45, 1.5], "300 to 400": [12.6, 0.607, 19.2, 0.48, 2.9], "400 to 500": [11.3, 0.512, 12.7, 0.47, 5.8], "500 to 600": [8.3, 0.396, 6.1, 0.41, 5.0], "600 to 700": [8.5, 0.315, 4.0, 0.35, 6.5], "700 to 800": [8.7, 0.229, 2.4, 0.32, 14.0], "800 to 900": [8.6, 0.22, 1.8, 0.25, 19.7], "900 to 1000": [7.2, 0.233, 1.2, 0.22, 17.9], "1000 to 1100": [6.0, 0.232, 0.8, 0.17, 9.8], "1100 to 1200": [3.9, 0.181, 0.3, 0.11, 6.0], "1200 to 1300": [1.7, 0.121, 0.1, 0.06, 4.1], "1300 to 1400": [1.4, 0.09, 0.0, 0.04, 4.3], "1400 to 1500": [0.3, 0.062, 0.0, 0.03, 1.0], "1700 to 1800": [0.1, 0.016, 0.0, 0.02, 0.3]}}, "dielectric_response": {"method": "Perturbation theory in r²SCAN+rVV10 by our DFT code, on a shifted 2×2×2 mesh, with the ions' part from the harmonic modes at Γ. One soft mode can dominate that part in a cell, so these are medians over every cell.", "known_error": "These weren't themselves checked against measurements. In 356 oxide cells both constants were a median 2% above those of a method in VASP, whose static constant erred by about 25% against measured oxides. That one was 1.6 to 1.8 times too high for five of nine films with much La or Zr, and only 0.4 to 0.6 of the four highest measured constants, those of Nb₂O₅, SrTa₂O₆, LaLuO₃ and a bismuth borate.", "electronic_dielectric_constant": 3.66, "static_dielectric_constant": 8.43, "mean_born_charges_e": {"B": 2.07, "Ca": 2.47, "N": -2.33, "O": -1.96, "Si": 3.23}}, "notes_on_the_results": {"caution": ["In these cells, as last relaxed in r²SCAN+rVV10 by our DFT code, boron has only two neighbours within 2 Å at 1 of 36 sites. The learned potential's fast quench often leaves such atoms, which a real glass needn't have. In r²SCAN+rVV10, cells with them typically have a harmonic mode at 1,800 to 2,100 cm⁻¹, which cells without them lack."]}, "run_times": ["r²SCAN+rVV10 relaxation, perturbation theory with a field and Allen–Feldman sums in our DFT code, 6 runs (98 to 100 atoms): 321 to 396 s each on 16 vCPUs (AMD EPYC)."]}